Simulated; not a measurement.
{"formula": "Ca3Ga2N4", "space_group": "C2/c", "property": "point defect", "of": {"defect": "N vacancy", "site": ["N", "8f", 0.1178, 0.325, 0.0185]}, "method": {"name": "HSE06 supercell at one k-point, with the atoms held where r²SCAN left them after a search in PBEsol, and corrected for its size", "program": "VASP 6.6.1, with our DFT code for the band gap and the permittivities, and pydefect 0.10.1 for the correction", "known_error": "Seven anion vacancies' levels were 0.5 eV from measured ones on average."}, "notes": ["The remaining notes are on the crystal's structure and ground state.", "The gap in r²SCAN is typically 20 to 30% too narrow, by our tests."], "caution": "Some of these results are doubtful; see the notes after them.", "values": {"host_band_gap_eV": 3.18, "stable_charges": [3, 2, 1, -1], "further_charges_may_be_stable": true, "transition_levels": [{"charges": "+3/+2", "above_valence_band_eV": 0.2, "below_conduction_band_eV": 2.98}, {"charges": "+2/+1", "above_valence_band_eV": 0.51, "below_conduction_band_eV": 2.67}, {"charges": "+1/-1", "above_valence_band_eV": 2.55, "below_conduction_band_eV": 0.63}]}, "structure": {"cell": {"a": 10.628, "b": 8.321, "c": 5.553, "beta": 91.19}, "sites": [["Ca", "4e", 0, 0.1016, 0.25], ["Ca", "8f", 0.1163, 0.3647, 0.5449], ["Ga", "8f", 0.203, 0.1192, 0.9054], ["N", "8f", 0.1178, 0.325, 0.0185], ["N", "8f", 0.158, 0.0812, 0.568]], "relaxed_in": "r²SCAN", "starting_structure": "a measured one from the Crystallography Open Database"}, "ground_state": {"method": "r²SCAN", "program": "our DFT code", "energy_above_hull_meV_per_atom": 0, "magnetic_order": "none"}, "notes_on_the_results": {"notes": ["Charges from +3 to −3 were calculated, in a supercell of 72 atoms whose images lie 10.0 Å apart. There, at one mean-value k-point, away from Γ, VASP relaxed 18 defect structures with PBEsol, and then, with r²SCAN, the best at each charge that the defect held. A relaxation stops, often at its first step in the second functional, once it is predicted to gain under 4 meV more in the first or 8 meV in the second, and that gain is counted. One that runs out of steps may have up to 50 meV left. The size correction (after Kumagai and Oba) uses a static permittivity of 16 to 23 by axis. Of two sites it is on the one that is lowest at a charge of +3, by 0.02 eV in PBEsol. Its other charges were started only there, and on another site its levels may differ.", "VASP then ran HSE06 on seven of the defect's structures and on the perfect cell, with the atoms held. Those are the states that were stable in r²SCAN or might become so, and the hybrid hasn't tested any other charge. The valence-band top is the perfect cell's highest level, moved by r²SCAN's step from its k-point to the true top, and the gap of 3.2 eV is HSE06's by our DFT code.", "As the Fermi level rises through the gap, the defect's charge goes from +3 to +2, then +1, then −1. (+3/+2) lies 0.20 eV above the valence-band top and 2.98 eV below the conduction-band bottom. (+2/+1) lies 0.51 eV above the valence-band top and 2.67 eV below the conduction-band bottom. (+1/−1) lies 2.55 eV above the valence-band top and 0.63 eV below the conduction-band bottom. It takes more than one electron at once (negative U), and there the charge 0 lies 0.16 eV higher.", "Counting from the valence-band top, the study from r²SCAN's energies, in the same gap, has (+3/+2) at 0.18 eV; (+2/+1) at 0.51 eV; (+1/−1) at 2.50 eV.", "At a charge of +3, its 2 nearest Ga (at first 2.00 to 2.04 Å away) move about 0.3 Å outwards. At a charge of +2, with one unpaired electron and 61% of the atoms' spin on three N and two Ga, its 2 nearest Ga (at first 2.00 to 2.04 Å away) move about 0.15 Å outwards. At a charge of +1, its 2 nearest Ga (at first 2.00 to 2.04 Å away) move by under 0.05 Å on average. At a charge of −1, its 2 nearest Ga (at first 2.00 to 2.04 Å away) move by up to 0.2 Å outwards and 0.6 Å inwards.", "That near the valence-band top, and at so high a charge, (+3/+2) may not lie in the gap at all, given the error of the correction for the cell's size.", "The study in r²SCAN has these doubts, which the hybrid hasn't tested. With the Fermi level at the conduction-band bottom, Ga on N's site and a distant vacancy of Ga together cost 1.2 eV less, so there this vacancy may turn into such a pair.", "HSE06 often makes so wide a gap too narrow, by a few tenths of an eV or, in the widest, by over 2 eV, so levels may lie further from one edge or both than is given, and one just inside the true gap may be missed."]}, "run_times": {"this_property": ["Our DFT code, r²SCAN single point (18 atoms, 36 k-points): 9 s on 4 vCPUs (AMD EPYC).", "Our DFT code, HSE06 single point (18 atoms, 36 k-points): 60 s on 16 vCPUs (AMD EPYC).", "Our DFT code, r²SCAN single point with band energies (18 atoms, 90 k-points, bands at 4 k-points): 18 s on 4 vCPUs (AMD EPYC).", "Our DFT code, r²SCAN DFPT Γ-point phonons, permittivity and Born charges with their ground state (18 atoms, 72 k-points, further k-points of its own for the field's response): 47 s on 16 vCPUs (AMD EPYC).", "pydefect, finite-size charge corrections, 27 runs: 2 to 4 s each on 4 vCPUs, summing to 57 s.", "Its runs, timed or not, include those on the perfect crystal, and the semilocal search for the defect's structures."]}}